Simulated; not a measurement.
{"series": "Guests put into the same voids of amorphous W₃₆Si₁₄N₅₀, in which only the guest changes", "guest": "Rh", "host": "amorphous W₃₆Si₁₄N₅₀", "what": "One extra Rh atom, put in turn into each cell's roomiest void and the roomiest that lies 4.5 Å or more from that, and the lowest way that was found out of the place in which it comes to rest. That can be the site of a host atom, which it has pushed away. These are single hops, often uphill or with neighbours moving too, and not a path across the film.", "method": "Plane-wave PAW DFT in our DFT code, in neutral cells at the host's own lattice, with a Gaussian smearing of 0.1 eV and no vibrational terms. r²SCAN relaxed the atoms to about 0.025 eV/Å, and ran climbing-image elastic bands to 0.06, at the one k-point (¼, ¼, ¼) and without the program's default test that a top has only one unstable direction. Its energies are single points with a search for lower electronic states, on a shifted 2×2×2 mesh, with a smooth cutoff centred on 510 eV, and are extrapolated to no smearing. PBEsol and RPBE have the same structures, scaled to the host's volume in that functional, with no relaxation or search of their own, so a very low barrier can come out negative. They start from r²SCAN's state, or for a foreign guest from V to Ni afresh, with a moment on it.", "search": "The learned potential PET-MAD-S 1.6 let the guest fall, up to six times, to any lower state that it found within 2 Å or behind a barrier under 0.3 eV. It then pulled it in up to 16 directions until it rested in a well 2 Å or more away, and relaxed up to six of those paths. r²SCAN ran up to four of the lowest. From r²SCAN's start, another learned potential then made bands to up to 32 points around the guest, and r²SCAN ran up to three of the lowest. Where r²SCAN met a lower start, both searches proposed again from there, for up to six rounds in all. r²SCAN's lowest band from the last start that moves the guest 1.8 Å or more is given, with any that ends in a well preferred.", "definitions": "The solution energy is the cell's with the guest, less the host's and that of an atom of the guest's element. Where the host relaxed to a lower state once the guest was taken out, that state is the reference (host_settled_by_eV). The barrier is the path's top over its start, and the top over the element is the sum of those two. Any settling of the glass along the path counts in its top and end. An element's reference is its crystal, relaxed in each functional: face-centred cubic Rh. A rate is (kT/h) exp(−barrier/kT), with that prefactor assumed, for a guest that is already at the start. It ignores the hop back, and so is no rate of diffusion. Neighbours lie within 0.45 Å of the sum of the two covalent radii. Charges and volumes are Bader's, and are null where the program warned of unstable basins at or beside the guest, and for Be, whose charges proved erratic. Moments are Hirshfeld's, and in a host that is otherwise no magnet a small one on the cell alone may be an artefact. atoms_near lists those within 3.6 Å of the guest, by their x, y and z from it in Å. band is at the one k-point, and gives each image's distance of the guest from its start in Å, and its energy in eV. Of the other bands, an unfinished one was usually stopped as too high, so its top is no saddle, and one to no well ends under 0.05 eV below its top. band's_warnings are the program's own codes. estimated_change_at_a_relaxed_volume_eV comes from the pressures and the bulk modulus, and isn't included in any value.", "lab_check": "This missed its check. It rests on three loose measurements of Cu's activation energy, with a mark of 25% on average. The last probably includes the energy of solution, and our mean top over the element is 58% under it. We found no value that we could use for amorphous Ta–N, Ta–Si–N, Ti–Si–N, W–N or a carbide. In 32 scored cases in metallic glasses the same barrier was on average 53% off, and too low in all. So these single hops' barriers and rates shouldn't be taken for those of long-range diffusion. No solution energy was checked.", "known_errors": "Sites differ, so in nitrides and carbides a case's mean solution energy has a standard error of about 0.24 eV (34% of its typical size), and its mean barrier one of 0.23 eV (18%). In other hosts those are 0.16 eV (26%) and 0.18 eV (16%). A missed path leaves a barrier too high, and a missed site leaves a solution energy too high and usually its barrier too low. A settling of the glass that no run exposed counts as binding, and leaves a solution energy too low. The later rounds of the search lowered the first round's top by over 0.1 eV in 161 of 791 voids. In 5% of hops the motion across the top is chiefly the host's, so the barrier of the guest's own step may differ. In 15 cases, a search twice as hard from another seed moved 90 solution energies by a mean of 0.24 eV (31% of their mean size): 22 down and 14 up by over 0.1 eV, and at worst by 2.0. It moved 88 barriers by a mean of 0.29 eV (22% of their mean size): 22 down and 24 up by over 0.1 eV, and at worst by 2.5. It moved those 15 cases' mean barriers by a mean of 0.16 eV (12% of their mean size). Going from the one k-point to the mesh moved 1309 barriers of voids and vacancies by a mean of 0.05 eV (5% of their mean size), and a 3×3×3 mesh then moved 16 voids' barriers by a mean of 0.02 eV (1% of their mean size). VASP's r²SCAN, on the same structures, differed from 23 barriers by a mean of 0.005 eV (0.5% of their mean size). The test of a top's order left 13 voids' barriers unchanged, 12 of them in metallic glasses. Three more, in trial cells of nitrides, gave no comparison, as the repeat found a lower start. No larger cell was tried.", "the_host": {"cells": "3 periodic cells with no surface, chosen from four or five for a low energy and no strong Bragg peak, though so small a cell can be partly ordered or demixed. Learned potentials quenched them from the melt (NEP89, under 1 GPa, at about 100 K/ps; PET-MAD-S 1.6 at about 200 K/ps), with springs to keep hot anions from pairing. The learned PET-MAD-S 1.6 annealed each briefly and kept whichever of 410 or more local disturbances, swaps of unlike atoms among them, lowered it, and r²SCAN relaxed it to about zero stress. Such a glass can still settle further, and a deposited film can be more porous, less pure or crystalline.", "atoms_in_a_cell": {"N": 56, "Si": 16, "W": 40}, "in_r²SCAN_without_spin": {"density_g_cm3": 10.64, "one_cell's_rough_bulk_modulus_GPa": 210, "states_at_the_Fermi_level_per_eV_and_atom": 0.23}}, "over_the_voids": {"solution_energy_eV": {"count": 6, "mean": {"r²SCAN": 0.44, "PBEsol": 0.33, "RPBE": 0.61}, "r²SCAN's_range": [-1.03, 1.6], "r²SCAN's_standard_error": 0.4, "methods'_agreement_beyond_0.05_eV": {"on_each_member's_sign": {"agree": 5, "disagree": 1}, "on_each_pair's_order": {"agree": 15, "disagree": 0}}}, "barrier_eV": {"count": 6, "mean": {"r²SCAN": 1.02, "PBEsol": 1.02, "RPBE": 1.0}, "r²SCAN's_range": [1.71], "r²SCAN's_standard_error": 0.2, "methods'_agreement_beyond_0.05_eV": {"on_each_member's_sign": {"agree": 6, "disagree": 0}, "on_each_pair's_order": {"agree": 13, "disagree": 1, "too_close_to_tell": 1}}}, "top_over_the_element_eV": {"count": 6, "mean": {"r²SCAN": 1.46, "PBEsol": 1.35, "RPBE": 1.61}, "r²SCAN's_range": [0.37, 2.38], "r²SCAN's_standard_error": 0.3, "methods'_agreement_beyond_0.05_eV": {"on_each_member's_sign": {"agree": 6, "disagree": 0}, "on_each_pair's_order": {"agree": 14, "disagree": 1}}}}, "voids": [{"cell": 1, "barrier_eV": {"PBEsol": 0.42, "RPBE": 0.18}, "end_over_start_eV": {"PBEsol": 0.1, "RPBE": 0.21}, "log10_of_the_hop's_rate_per_s": {"100 °C": {"r²SCAN": 7.7, "PBEsol": 7.2, "RPBE": 10.5, "spread": 3.3}, "400 °C": {"r²SCAN": 10.3, "PBEsol": 10.0, "RPBE": 11.8, "spread": 1.8}}, "in_r²SCAN": {"start's_distance_from_the_void_Å": 1.0, "at_the_start": {"neighbours": {"N": {"count": 2, "shortest_Å": 2.07, "mean_Å": 2.21}, "Si": {"count": 2, "shortest_Å": 2.65, "mean_Å": 2.73}, "W": {"count": 3, "shortest_Å": 2.46, "mean_Å": 2.72}}, "charge_e": -0.02, "volume_Å³": 19.9, "moment_μB": 0.0}, "host_atoms_displaced_over_1_Å_at_the_start": {}, "rise_in_the_cell's_pressure_on_insertion_GPa": 0.47, "estimated_change_at_a_relaxed_volume_eV": {"solution_energy": 0.0, "barrier": -0.02}, "at_the_top": {"neighbours": {"N": {"count": 2, "shortest_Å": 2.07, "mean_Å": 2.29}, "Si": {"count": 1, "shortest_Å": 2.61, "mean_Å": 2.61}, "W": {"count": 3, "shortest_Å": 2.41, "mean_Å": 2.87}}, "charge_e": 0.13, "volume_Å³": 20.3, "moment_μB": 0.0}, "moving_most_across_the_top": "the guest", "at_the_end": {"neighbours": {"N": {"count": 3, "shortest_Å": 2.03, "mean_Å": 2.11}, "W": {"count": 5, "shortest_Å": 2.58, "mean_Å": 3.13}}, "charge_e": 0.51, "volume_Å³": 18.0, "moment_μB": 0.0}, "jump_Å": 3.1, "neighbours_left_behind": 6, "other_atoms_that_moved_over_1_Å": [], "band": [[0.0, 0.0], [0.3, 0.04], [0.8, 0.35], [1.6, 0.29], [2.0, 0.3], [2.4, 0.2], [3.1, 0.03]], "other_bands'_tops_eV": ["0.45", "0.47", "0.47", "0.50", "1.43 (unfinished)"], "moved_with_spin": false, "rise_in_the_cell's_pressure_from_start_to_top_GPa": 0.68}}, {"cell": 1, "solution_energy_eV": {"r²SCAN": 0.88, "PBEsol": 0.85, "RPBE": 0.93}, "barrier_eV": {"r²SCAN": 1.19, "PBEsol": 1.09, "RPBE": 1.27}, "top_over_the_element_eV": {"r²SCAN": 2.07, "PBEsol": 1.94, "RPBE": 2.2}, "end_over_start_eV": {"r²SCAN": 0.36, "PBEsol": 0.27, "RPBE": 0.54}, "log10_of_the_hop's_rate_per_s": {"100 °C": {"r²SCAN": -3.2, "PBEsol": -1.9, "RPBE": -4.2, "spread": 2.3}, "400 °C": {"r²SCAN": 4.2, "PBEsol": 5.0, "RPBE": 3.6, "spread": 1.4}}, "in_r²SCAN": {"start's_distance_from_the_void_Å": 2.3, "at_the_start": {"neighbours": {"N": {"count": 1, "shortest_Å": 2.33, "mean_Å": 2.33}, "Si": {"count": 1, "shortest_Å": 2.24, "mean_Å": 2.24}, "W": {"count": 5, "shortest_Å": 2.42, "mean_Å": 2.8}}, "charge_e": -0.7, "volume_Å³": 19.6, "moment_μB": 0.0}, "host_atoms_displaced_over_1_Å_at_the_start": {}, "rise_in_the_cell's_pressure_on_insertion_GPa": 2.15, "estimated_change_at_a_relaxed_volume_eV": {"solution_energy": -0.09, "barrier": 0.08}, "at_the_top": {"neighbours": {"N": {"count": 2, "shortest_Å": 2.19, "mean_Å": 2.36}, "Si": {"count": 2, "shortest_Å": 2.25, "mean_Å": 2.54}, "W": {"count": 2, "shortest_Å": 2.6, "mean_Å": 3.02}}, "charge_e": -0.38, "volume_Å³": 19.5, "moment_μB": 0.0}, "moving_most_across_the_top": "the guest", "at_the_end": {"neighbours": {"N": {"count": 3, "shortest_Å": 2.13, "mean_Å": 2.26}, "Si": {"count": 2, "shortest_Å": 2.31, "mean_Å": 2.34}, "W": {"count": 1, "shortest_Å": 2.56, "mean_Å": 2.56}}, "charge_e": -0.45, "volume_Å³": 20.0, "moment_μB": 0.0}, "jump_Å": 2.69, "neighbours_left_behind": 6, "other_atoms_that_moved_over_1_Å": [], "band": [[0.0, 0.0], [0.5, 0.32], [1.2, 0.25], [1.3, 0.87], [1.5, 0.85], [2.0, 1.2], [2.4, 0.79], [2.7, 0.39]], "other_bands'_tops_eV": ["1.21", "1.52 (unfinished)", "1.55 (unfinished)", "1.59 (unfinished)", "1.59 (unfinished)"], "proposed_paths_that_gave_no_band": 1, "moved_with_spin": false, "rise_in_the_cell's_pressure_from_start_to_top_GPa": -1.32}}, {"cell": 2, "solution_energy_eV": {"r²SCAN": -0.35, "PBEsol": -0.21, "RPBE": 0.05}, "barrier_eV": {"r²SCAN": 1.71, "PBEsol": 1.46, "RPBE": 1.63}, "top_over_the_element_eV": {"r²SCAN": 1.36, "PBEsol": 1.25, "RPBE": 1.68}, "end_over_start_eV": {"PBEsol": 1.26, "RPBE": 1.53}, "log10_of_the_hop's_rate_per_s": {"100 °C": {"r²SCAN": -10.2, "PBEsol": -6.8, "RPBE": -9.1, "spread": 3.4}, "400 °C": {"r²SCAN": 0.4, "PBEsol": 2.2, "RPBE": 0.9, "spread": 1.8}}, "in_r²SCAN": {"start's_distance_from_the_void_Å": 1.4, "at_the_start": {"neighbours": {"N": {"count": 1, "shortest_Å": 2.12, "mean_Å": 2.12}, "W": {"count": 5, "shortest_Å": 2.51, "mean_Å": 2.79}}, "charge_e": -0.3, "volume_Å³": 19.8, "moment_μB": 0.0}, "host_atoms_displaced_over_1_Å_at_the_start": {}, "rise_in_the_cell's_pressure_on_insertion_GPa": 0.51, "estimated_change_at_a_relaxed_volume_eV": {"solution_energy": 0.0, "barrier": 0.0}, "at_the_top": {"neighbours": {"N": {"count": 3, "shortest_Å": 2.02, "mean_Å": 2.26}, "W": {"count": 6, "shortest_Å": 2.58, "mean_Å": 2.86}}, "charge_e": -0.05, "volume_Å³": 17.8, "moment_μB": 0.0, "cell's_moment_μB": 0.4}, "moving_most_across_the_top": "the guest", "at_the_end": {"neighbours": {"N": {"count": 2, "shortest_Å": 1.95, "mean_Å": 2.06}, "W": {"count": 6, "shortest_Å": 2.49, "mean_Å": 2.84}}, "charge_e": -0.07, "volume_Å³": 17.1, "moment_μB": 0.0}, "jump_Å": 2.47, "neighbours_left_behind": 3, "other_atoms_that_moved_over_1_Å": [], "band": [[0.0, 0.0], [0.1, -0.02], [0.5, 0.3], [1.0, 1.0], [1.5, 1.25], [2.1, 1.73], [2.5, 1.57]], "band's_warnings": ["neb_end_point"], "other_bands'_tops_eV": ["1.90", "1.90", "2.15", "3.13 (unfinished)", "2.22 (unfinished)"], "moved_with_spin": false, "rise_in_the_cell's_pressure_from_start_to_top_GPa": -0.19}}, {"cell": 2, "doubts": ["Some of these results are doubtful; see the notes after them."], "solution_energy_eV": {"r²SCAN": 0.35, "PBEsol": 0.16, "RPBE": 0.42}, "barrier_eV": {"r²SCAN": 0.66, "PBEsol": 0.72, "RPBE": 0.69}, "top_over_the_element_eV": {"r²SCAN": 1.02, "PBEsol": 0.88, "RPBE": 1.11}, "end_over_start_eV": {"r²SCAN": 0.42, "PBEsol": 0.43, "RPBE": 0.55}, "log10_of_the_hop's_rate_per_s": {"100 °C": {"r²SCAN": 3.9, "PBEsol": 3.1, "RPBE": 3.5, "spread": 0.8}, "400 °C": {"r²SCAN": 8.2, "PBEsol": 7.7, "RPBE": 8.0, "spread": 0.5}}, "host_settled_by_eV": {"r²SCAN": 0.31}, "in_r²SCAN": {"start's_distance_from_the_void_Å": 1.7, "at_the_start": {"neighbours": {"N": {"count": 3, "shortest_Å": 1.99, "mean_Å": 2.19}, "Si": {"count": 1, "shortest_Å": 2.26, "mean_Å": 2.26}, "W": {"count": 6, "shortest_Å": 2.66, "mean_Å": 2.93}}, "charge_e": -0.16, "volume_Å³": 16.7, "moment_μB": 0.0}, "host_atoms_displaced_over_1_Å_at_the_start": {}, "rise_in_the_cell's_pressure_on_insertion_GPa": 1.6, "estimated_change_at_a_relaxed_volume_eV": {"solution_energy": -0.13, "barrier": -0.02}, "at_the_top": {"neighbours": {"N": {"count": 3, "shortest_Å": 2.07, "mean_Å": 2.28}, "Si": {"count": 1, "shortest_Å": 2.29, "mean_Å": 2.29}, "W": {"count": 7, "shortest_Å": 2.67, "mean_Å": 3.14}}, "charge_e": null, "moment_μB": 0.0, "atoms_near": "N -0.05 0.39 2.03; N 1.98 -0.37 -1.03; Si -0.22 2.25 -0.39; N -2.01 -0.12 -1.47; W 2.25 1.39 -0.32; W -0.18 -1.65 2.17; N -2.05 -1.44 1.11; N 0.08 -2.01 -2.15; W -1.74 1.45 2.09; W -3.29 0.17 0.44; W 1.71 0.72 2.77; N 1.94 2.32 1.48; N -0.73 3.11 1.11; W 2.01 -2.22 -1.65; W -2.18 1.93 -1.84; W -2.03 -1.79 -2.24"}, "moving_most_across_the_top": "the guest", "at_the_end": {"neighbours": {"N": {"count": 1, "shortest_Å": 2.11, "mean_Å": 2.11}, "Si": {"count": 2, "shortest_Å": 2.34, "mean_Å": 2.64}, "W": {"count": 5, "shortest_Å": 2.56, "mean_Å": 2.75}}, "charge_e": -0.47, "volume_Å³": 18.1, "moment_μB": 0.0, "cell's_moment_μB": 0.5}, "jump_Å": 2.1, "neighbours_left_behind": 7, "other_atoms_that_moved_over_1_Å": ["N 1.0"], "band": [[0.0, 0.0], [0.1, 0.09], [0.4, 0.37], [0.9, 0.66], [1.3, 0.51], [1.5, 0.48], [1.6, 0.55], [1.6, 0.52], [1.6, 0.54], [2.0, 0.5], [2.1, 0.42]], "other_bands'_tops_eV": ["0.66", "1.06 (unfinished)", "1.18 (unfinished)", "1.35 (unfinished)", "1.68 (unfinished)", "1.82 (unfinished)"], "moved_with_spin": false, "rise_in_the_cell's_pressure_from_start_to_top_GPa": 0.14}, "notes_on_the_results": {"doubts": ["The host settled by 0.3 eV around this guest, so its cell is no longer quite the one that other guests met."]}}, {"cell": 3, "doubts": ["Some of these results are doubtful; see the notes after them."], "solution_energy_eV": {"r²SCAN": -1.03, "PBEsol": -1.4, "RPBE": -0.9}, "barrier_eV": {"r²SCAN": 1.4, "PBEsol": 1.67, "RPBE": 1.56}, "top_over_the_element_eV": {"r²SCAN": 0.37, "PBEsol": 0.27, "RPBE": 0.66}, "end_over_start_eV": {"r²SCAN": 1.04, "PBEsol": 1.37, "RPBE": 1.23}, "log10_of_the_hop's_rate_per_s": {"100 °C": {"r²SCAN": -6.0, "PBEsol": -9.6, "RPBE": -8.2, "spread": 3.6}, "400 °C": {"r²SCAN": 2.7, "PBEsol": 0.7, "RPBE": 1.5, "spread": 2.0}}, "host_settled_by_eV": {"r²SCAN": 0.56}, "in_r²SCAN": {"start's_distance_from_the_void_Å": 2.0, "at_the_start": {"neighbours": {"N": {"count": 2, "shortest_Å": 2.19, "mean_Å": 2.2}, "Si": {"count": 1, "shortest_Å": 2.42, "mean_Å": 2.42}, "W": {"count": 6, "shortest_Å": 2.61, "mean_Å": 2.79}}, "charge_e": -0.3, "volume_Å³": 17.2, "moment_μB": 0.0}, "host_atoms_displaced_over_1_Å_at_the_start": {"N": 1, "W": 1}, "rise_in_the_cell's_pressure_on_insertion_GPa": -0.35, "estimated_change_at_a_relaxed_volume_eV": {"solution_energy": 0.01, "barrier": -0.01}, "at_the_top": {"neighbours": {"N": {"count": 2, "shortest_Å": 2.0, "mean_Å": 2.25}, "Si": {"count": 2, "shortest_Å": 2.53, "mean_Å": 2.74}, "W": {"count": 3, "shortest_Å": 2.43, "mean_Å": 2.76}}, "charge_e": 0.08, "volume_Å³": 18.1, "moment_μB": 0.0, "cell's_moment_μB": 0.6}, "moving_most_across_the_top": "the guest", "at_the_end": {"neighbours": {"N": {"count": 2, "shortest_Å": 2.04, "mean_Å": 2.05}, "W": {"count": 4, "shortest_Å": 2.39, "mean_Å": 2.8}}, "charge_e": 0.15, "volume_Å³": 18.3, "moment_μB": 0.0, "cell's_moment_μB": 0.4}, "jump_Å": 2.37, "neighbours_left_behind": 6, "other_atoms_that_moved_over_1_Å": ["Si 1.4"], "band": [[0.0, 0.0], [0.1, 0.02], [0.6, 0.52], [1.2, 0.89], [1.8, 1.46], [2.2, 1.2], [2.4, 1.1]], "other_bands'_tops_eV": ["1.46", "1.66", "1.59 (unfinished)", "2.79 (unfinished)", "2.82 (unfinished)"], "proposed_paths_that_gave_no_band": 1, "moved_with_spin": false, "rise_in_the_cell's_pressure_from_start_to_top_GPa": 0.31}, "notes_on_the_results": {"doubts": ["The host settled by 0.6 eV around this guest, so its cell is no longer quite the one that other guests met."]}}, {"cell": 3, "solution_energy_eV": {"r²SCAN": 1.6, "PBEsol": 1.41, "RPBE": 1.79}, "barrier_eV": {"r²SCAN": 0.78, "PBEsol": 0.75, "RPBE": 0.64}, "top_over_the_element_eV": {"r²SCAN": 2.38, "PBEsol": 2.16, "RPBE": 2.43}, "end_over_start_eV": {"r²SCAN": -1.29, "PBEsol": -1.09, "RPBE": -1.47}, "log10_of_the_hop's_rate_per_s": {"100 °C": {"r²SCAN": 2.4, "PBEsol": 2.8, "RPBE": 4.2, "spread": 1.8}, "400 °C": {"r²SCAN": 7.3, "PBEsol": 7.5, "RPBE": 8.3, "spread": 1.0}}, "in_r²SCAN": {"start's_distance_from_the_void_Å": 0.5, "at_the_start": {"neighbours": {"N": {"count": 4, "shortest_Å": 2.19, "mean_Å": 2.32}, "Si": {"count": 3, "shortest_Å": 2.81, "mean_Å": 2.82}, "W": {"count": 3, "shortest_Å": 2.81, "mean_Å": 2.87}}, "charge_e": 0.12, "volume_Å³": 16.8, "moment_μB": 0.0, "cell's_moment_μB": 0.4, "atoms_near": "N 1.18 -1.41 1.20; N -1.45 0.69 -1.53; N -1.00 1.70 1.39; N -0.69 -2.30 -0.44; Si 2.44 -1.39 -0.12; W 0.97 2.33 1.24; Si -0.38 0.20 -2.79; W 2.05 1.66 -1.03; Si -0.14 -2.59 1.13; N 0.29 2.84 -0.60; W -1.87 2.28 -0.21; N 2.62 1.23 0.98; N 2.76 -0.22 -1.40; Si 0.40 -2.56 -1.74; N 0.48 -1.28 -2.94; Si -1.32 0.89 2.85; N 0.96 1.31 -2.85; N -0.27 -0.37 3.30; Si 1.31 -1.00 2.93"}, "host_atoms_displaced_over_1_Å_at_the_start": {}, "rise_in_the_cell's_pressure_on_insertion_GPa": 0.52, "estimated_change_at_a_relaxed_volume_eV": {"solution_energy": 0.0, "barrier": -0.02}, "at_the_top": {"neighbours": {"N": {"count": 3, "shortest_Å": 2.06, "mean_Å": 2.19}, "Si": {"count": 3, "shortest_Å": 2.84, "mean_Å": 2.9}, "W": {"count": 3, "shortest_Å": 2.52, "mean_Å": 2.9}}, "charge_e": 0.28, "volume_Å³": 17.0, "moment_μB": 0.5, "cell's_moment_μB": 0.4, "moment's_size_in_each_method_μB": {"r²SCAN": 0.5, "PBEsol": 0.0, "RPBE": 0.0}}, "moving_most_across_the_top": "the guest", "at_the_end": {"neighbours": {"N": {"count": 2, "shortest_Å": 2.16, "mean_Å": 2.24}, "Si": {"count": 1, "shortest_Å": 2.41, "mean_Å": 2.41}, "W": {"count": 6, "shortest_Å": 2.6, "mean_Å": 2.78}}, "charge_e": -0.38, "volume_Å³": 17.0, "moment_μB": 0.0}, "jump_Å": 3.13, "neighbours_left_behind": 9, "other_atoms_that_moved_over_1_Å": [], "band": [[0.0, 0.0], [0.7, 0.33], [1.4, 0.77], [2.1, 0.24], [2.9, -0.87], [3.1, -1.27], [3.1, -1.3]], "other_bands'_tops_eV": ["0.77", "0.77", "2.05 (unfinished)", "2.90 (unfinished)"], "moved_with_spin": false, "rise_in_the_cell's_pressure_from_start_to_top_GPa": 0.75}}], "run_times": ["a search for paths on the learned potential PET-MAD-S 1.6 (113 atoms): 4,796 s on 16 vCPUs (AMD EPYC).", "r²SCAN relaxations and elastic bands in our DFT code, for a guest in a void, 17 runs (113 atoms): 30 to 127 s each on one H200.", "searches for saddles and their ends with a learned potential, and not DFT, 7 runs (113 atoms): 83 to 181 s each on one shared H100.", "a search for paths on the learned potential PET-MAD-S 1.6, 4 runs (113 atoms): 1,306 to 3,270 s each on 4 vCPUs (AMD EPYC).", "searches for lower electronic states, and single points in r²SCAN, PBEsol and RPBE, in our DFT code, 10 runs (112 to 113 atoms): 36 to 133 s each on one H200.", "r²SCAN relaxation of an element's crystal in our DFT code (1 atoms): 9 s on 8 vCPUs (AMD EPYC).", "PBEsol relaxation of an element's crystal in our DFT code (1 atoms): 7 s on 8 vCPUs (AMD EPYC).", "RPBE relaxation of an element's crystal in our DFT code (1 atoms): 9 s on 8 vCPUs (AMD EPYC).", "searches for lower electronic states, and single points in r²SCAN, PBEsol and RPBE, in our DFT code (112 atoms): 33 s on one H100."]}